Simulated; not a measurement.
{"formula": "Nb4AlC3", "space_group": "P6_3/mmc", "property": "orbital make-up of the electronic states", "method": {"name": "r²SCAN, with Löwdin's projections of the states", "program": "our DFT code", "known_error": "In our tests on 61 crystals, our DFT code and VASP agreed within 0.05 eV on a centre and 1 point on a share nine times in ten, but another choice of orbitals often changes a share by 10 to 60% of itself, and typically moves a centre by 0.1 eV, or by 0.3 for an early metal's d and 0.7 for a metal's p."}, "notes": ["Our DFT code projects the states on free atoms' orbitals, made orthogonal by Löwdin's method, and our own script averages over energy, so counts and shares are approximate.", "A shell's centre is the mean energy of the middle 80% of its filled states, over all its element's atoms, and its marks are the means around their 10% and 90% points. Its count includes its share of the bonds, so a formally empty shell has one too.", "Energies are from the Fermi level, and states are counted down to −17 eV. A shell may have gaps between its marks, so its centre is a mean and needn't be a level. Weight in a distant band can pull a mark far out, and the centre too.", "Densities of states are of both spins, and are converged to about 5%, except beside narrow peaks and in dips. Those at the Fermi level are averaged over about 0.1 eV, so beside a steep edge they take in its tail.", "The rest of the states lies in shells that aren't named, such as most elements' outer s, or in no orbital, as between the atoms. Most metals' empty p shells aren't projected on, so their neighbours' counts and shares take in part of that weight."], "structure": {"cell": {"a": 3.142, "c": 24.278}, "sites": [["Nb", "4e", 0, 0, 0.157], ["Nb", "4f", "1/3", "2/3", 0.0552], ["Al", "2c", "1/3", "2/3", 0.25], ["C", "2a", 0, 0, 0], ["C", "4f", "1/3", "2/3", 0.6083]], "relaxed_in": "r²SCAN", "starting_structure": "a calculated one from the Materials Project"}, "values": {"filled_shells": {"Nb 4d": {"electrons_per_atom": 4.0, "centre_eV": -3.98, "lower_mark_eV": null, "upper_mark_eV": -1.1}, "Al 3p": {"electrons_per_atom": 2.1, "centre_eV": -3.24, "lower_mark_eV": -6.8, "upper_mark_eV": -1.7}, "C 2p": {"electrons_per_atom": 3.2, "centre_eV": -4.82, "lower_mark_eV": -6.5, "upper_mark_eV": -2.6}}, "states_at_the_fermi_level_per_eV_per_atom": 0.28, "mean_states_per_eV_per_atom_in_ranges_from_the_fermi_level": {"−1.5 to 0 eV": 0.29, "−0.3 to 0 eV": 0.25, "0 to 0.3 eV": 0.38, "0 to 1.5 eV": 0.56}, "shares_at_the_fermi_level_percent": {"Nb 4d": 79, "C 2p": 10, "Al 3p": 6, "the rest": 4}, "states_at_the_fermi_level_per_eV_per_atom_of_its_element": {"Nb 4d": 0.45, "Al 3p": 0.13, "C 2p": 0.077}}, "ground_state": {"method": "r²SCAN", "program": "our DFT code", "energy_above_hull_meV_per_atom": 10, "magnetic_order": "none"}, "notes_on_the_results": {"notes": ["Part of Nb 4d lies far down, among the s bands, which pull its lower mark down to −9.2 eV, so that isn't given as a value.", "Within 1.5 eV of the Fermi level the density of states, per eV and atom and averaged over about 0.1 eV, is highest (0.82) at +1.45 eV. Within 1.5 eV of the Fermi level it is lowest (0.046) at −0.70 eV."]}, "run_times": {"this_property": ["Our DFT code, r²SCAN single point with density of states (16 atoms, 507 k-points, 1,728-point k-mesh for the density of states): 20 s on 16 vCPUs (AMD EPYC)."]}}